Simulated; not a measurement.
{"formula": "Ag2As2O7", "space_group": "Fd-3m", "property": "phonon spectrum", "method": {"name": "harmonic phonons by finite displacements in r²SCAN", "program": "The DFT code for the forces and phonopy 4.13 for the dynamical matrices, with our own scripts for the force constants, their interpolation and the sums", "known_error": "In our tests on crystals that r²SCAN makes magnetic metals, the highest optical frequency at Γ, without any longitudinal shift, was typically 4% from the measured one and at worst 19% (12 crystals), but it gave a stable ferromagnet (hcp Co) a large imaginary mode in two programs. Those tests had phonopy's usual interpolation, and not this one, which hasn't been tested against measurement. It's least sure for the softest sound waves, which it can make too stiff or too soft, and so for the displacements, above all in layers, chains or molecules."}, "notes": ["The force constants are from frozen waves at 4 distinct wavevectors, on a superlattice that is at least 13 Å across.", "Its magnetic state has less symmetry than its space group, as has any distortion that comes with it, which can split modes, and where it makes two kinds of one named point, the softer is listed.", "The electrons are smeared by 0.15 eV, which weakens any anomaly that comes from the Fermi surface.", "The sums over the modes are given whether or not the crystal survives to each temperature, and leave out anharmonicity, thermal expansion, the electrons' part and the spins' part.", "The k-points can move a metal's low modes far: in our tests a denser mesh raised one by half in one metal, and made a large imaginary one real in another.", "The spectrum is that of this magnetic state, and weak moments that the real metal lacks could hide an instability.", "An instability that the Fermi surface causes between the calculated wavevectors could be missed, as could a weak one to a uniform strain.", "The Debye temperature is that of a Debye spectrum with the same mean frequency, and can lie far from the usual one, which rests on the sound waves.", "The remaining notes are on the crystal's structure and ground state.", "Without a U, r²SCAN can turn an insulating oxide or halide with moments into a metal.", "r²SCAN can give a metal moments that are too large, or that the real one lacks, and can choose the wrong order."], "caution": "Some of these results are doubtful; see the notes after them.", "structure": {"origin_choice": 2, "cell": {"a": 9.724}, "sites": [["Ag", "16c", 0, 0, 0], ["As", "16d", 0.5, 0.5, 0.5], ["O", "8a", 0.125, 0.125, 0.125], ["O", "48f", 0.4305, 0.125, 0.125]], "relaxed_in": "r²SCAN", "starting_structure": "a calculated one from the Open Quantum Materials Database"}, "values": {"has_imaginary_modes": false, "highest_frequency_cm-1": 802, "optical_frequencies_at_gamma_cm-1": [93, 101, 101, 116, 118, 118, 120, 129, 151, 164, 164, 197, 197, 198, 199, 199, 199, 230, 275, 275, 275, 286, 287, 288, 289, 289, 313, 315, 315, 333, 335, 335, 350, 352, 358, 408, 415, 415, 425, 430, 430, 440, 470, 470, 473, 474, 474, 503, 506, 510, 514, 514, 570, 586, 615, 615, 616, 689, 689, 691, 774, 774, 777], "frequencies_at_zone_boundary_cm-1": {"L": [72, 73, 89, 91, 122, 127, 128, 132, 136, 137, 139, 142, 142, 143, 190, 191, 197, 204, 225, 235, 236, 256, 257, 263, 285, 285, 296, 299, 300, 301, 316, 325, 334, 340, 346, 350, 358, 398, 402, 417, 417, 421, 423, 424, 457, 465, 474, 486, 487, 498, 498, 507, 507, 562, 564, 572, 582, 594, 596, 651, 654, 670, 688, 779, 788, 789], "X": [73, 74, 77, 88, 116, 117, 127, 127, 129, 139, 139, 141, 173, 173, 190, 192, 211, 212, 234, 234, 236, 236, 259, 259, 278, 280, 293, 293, 299, 304, 324, 324, 331, 335, 371, 373, 373, 392, 392, 402, 409, 422, 422, 440, 441, 457, 479, 483, 484, 484, 500, 500, 532, 541, 564, 569, 577, 577, 622, 622, 661, 665, 741, 741, 793, 802]}, "dispersion_cm-1": {"(ζ, 0, 0)": {"ζ = 0": [0, 0, 0, 93, 101, 101, 117, 118, 118, 120, 129, 151, 164, 164, 197, 197, 198, 199, 199, 199, 230, 275, 275, 275, 286, 287, 288, 289, 289, 313, 315, 315, 333, 335, 335, 350, 352, 358, 408, 415, 415, 425, 430, 430, 440, 470, 470, 473, 474, 474, 503, 506, 510, 514, 514, 570, 586, 615, 615, 616, 689, 689, 691, 774, 774, 777], "ζ = 1/2*": [53, 53, 92, 99, 99, 120, 124, 124, 128, 136, 139, 141, 147, 169, 171, 173, 209, 210, 217, 220, 220, 273, 273, 278, 281, 282, 292, 295, 295, 298, 321, 323, 339, 342, 347, 351, 365, 380, 395, 397, 417, 430, 438, 445, 457, 461, 465, 474, 485, 487, 501, 511, 511, 514, 543, 573, 582, 602, 604, 654, 671, 675, 677, 774, 786, 790], "ζ = 1": [74, 74, 77, 85, 114, 115, 122, 128, 130, 137, 137, 144, 177, 184, 190, 191, 211, 212, 233, 235, 235, 236, 258, 259, 278, 279, 294, 296, 300, 302, 324, 326, 327, 328, 362, 364, 373, 373, 397, 417, 421, 421, 439, 441, 446, 457, 479, 482, 483, 488, 500, 505, 533, 538, 566, 569, 577, 577, 615, 624, 666, 668, 735, 741, 796, 800]}, "(ζ, ζ, 0)": {"ζ = 0": [0, 0, 0, 93, 101, 101, 117, 118, 118, 120, 129, 151, 164, 164, 197, 197, 198, 199, 199, 199, 230, 275, 275, 275, 286, 287, 288, 289, 289, 313, 315, 315, 333, 335, 335, 350, 352, 358, 408, 415, 415, 425, 430, 430, 440, 470, 470, 473, 474, 474, 503, 506, 510, 514, 514, 570, 586, 615, 615, 616, 689, 689, 691, 774, 774, 777], "ζ = 1/2*": [67, 72, 103, 106, 112, 117, 123, 129, 131, 133, 141, 152, 161, 165, 169, 174, 197, 199, 223, 234, 239, 244, 267, 279, 287, 293, 293, 296, 300, 307, 312, 327, 332, 332, 355, 361, 373, 374, 374, 413, 420, 432, 439, 443, 449, 462, 465, 479, 489, 498, 504, 508, 510, 528, 562, 574, 580, 601, 616, 618, 659, 678, 692, 774, 787, 794], "ζ = 1": [73, 74, 77, 88, 116, 117, 127, 127, 129, 139, 139, 141, 173, 173, 190, 192, 211, 212, 234, 234, 236, 236, 259, 259, 278, 280, 293, 293, 299, 304, 324, 324, 331, 335, 371, 373, 373, 392, 392, 402, 409, 422, 422, 440, 441, 457, 479, 483, 484, 484, 500, 500, 532, 541, 564, 569, 577, 577, 622, 622, 661, 665, 741, 741, 793, 802]}, "(ζ, ζ, ζ)": {"ζ = 0": [0, 0, 0, 93, 101, 101, 117, 118, 118, 120, 129, 151, 164, 164, 197, 197, 198, 199, 199, 199, 230, 275, 275, 275, 286, 287, 288, 289, 289, 313, 315, 315, 333, 335, 335, 350, 352, 358, 408, 415, 415, 425, 430, 430, 440, 470, 470, 473, 474, 474, 503, 506, 510, 514, 514, 570, 586, 615, 615, 616, 689, 689, 691, 774, 774, 777], "ζ = 1/4*": [47, 47, 90, 95, 100, 118, 120, 122, 126, 130, 134, 152, 159, 160, 166, 185, 186, 216, 219, 220, 220, 265, 266, 284, 285, 289, 293, 294, 299, 307, 308, 320, 338, 342, 346, 356, 357, 363, 409, 416, 420, 424, 426, 430, 459, 468, 472, 473, 479, 480, 507, 509, 513, 523, 525, 572, 583, 612, 612, 636, 671, 671, 689, 779, 783, 784], "ζ = 1/2": [72, 73, 89, 91, 122, 127, 128, 132, 136, 137, 139, 142, 142, 143, 190, 191, 197, 204, 225, 235, 236, 256, 257, 263, 285, 285, 296, 299, 300, 301, 316, 325, 334, 340, 346, 350, 358, 398, 402, 417, 417, 421, 423, 424, 457, 465, 474, 486, 487, 498, 498, 507, 507, 562, 564, 572, 582, 594, 596, 651, 654, 670, 688, 779, 788, 789]}}, "density_of_states": {"bin_width_cm-1": 50, "percent_of_modes": [0, 5, 13, 8, 7, 11, 9, 6, 8, 9, 6, 6, 4, 4, 1, 4, 0]}, "mean_frequency_cm-1": 361, "mean_frequency_by_element_cm-1": {"Ag": 147, "As": 286, "O": 443}, "debye_temperature_of_the_mean_frequency_K": 692, "widest_gap_cm-1": 0, "zero_point_energy_meV_per_atom": 67.1, "vibrational_free_energy_meV_per_atom": {"50 K": 67, "100 K": 66, "200 K": 57, "298 K": 41, "600 K": -43, "1000 K": -210}, "vibrational_entropy_J_per_K_mol_atoms": {"50 K": 1.0, "100 K": 4.3, "200 K": 12.0, "298 K": 18.8, "600 K": 33.7, "1000 K": 45.9}, "isochoric_heat_capacity_J_per_K_mol_atoms": {"50 K": 2.6, "100 K": 7.4, "200 K": 15.0, "298 K": 19.0, "600 K": 23.1, "1000 K": 24.2}, "isochoric_specific_heat_at_298_K_J_per_g_K": 0.438, "mean_on_site_force_constant_N_per_m": {"Ag": 174, "As": 428, "O": 213}, "rms_displacement_along_one_axis_at_298_K_Å": {"Ag": 0.073, "As": 0.053, "O": 0.079}, "rms_displacement_along_one_axis_at_0_K_Å": {"Ag": 0.036, "As": 0.031, "O": 0.055}}, "ground_state": {"method": "r²SCAN", "program": "dft", "energy_above_hull_meV_per_atom": 92, "magnetic_order": "antiferromagnetic", "kind_of_order_is_decided_in_this_method": false}, "notes_on_the_results": {"notes": ["For the interpolation, each force constant is shared among its pair's periodic images, with weights that fall as the seventh power of their distance, and the shares are then adjusted to meet Born and Huang's conditions of rotational invariance and zero stress. That leaves the modes at the superlattice's own wavevectors as they were calculated.", "The zone's boundary is listed only where a wave doubles the cell. The softest mode there has 87% of its kinetic energy on Ag and 12% on O, and moves the atoms mostly across the wavevector.", "The spectrum has no gap wider than 6 cm⁻¹.", "It's calculated as a metal, without LO–TO splitting, so if the real crystal has a gap, the top of each band of modes may be too low.", "The forces are those of its calculated antiferromagnetic order at 0 K.", "The dispersion's lines are in the reciprocal axes of the conventional cell, and run from Γ up to the wave that doubles the primitive cell. A point with * is interpolated, which is least sure for the lowest branches, and can make a real mode imaginary, or an imaginary one real. The moments make some equivalent directions unlike. Each line is only one of those, and its indices don't say which.", "The remaining notes are on the crystal's structure and ground state.", "Another structure of this formula, one built by analogy with a form of Cu₂As₂O₇, in space group C2/c, lies 44 meV per atom below the crystal.", "The magnetic order is undecided, since the states that were compared may fill their orbitals differently.", "In its magnetic order, a distortion shifts atoms by up to 0.03 Å, which is averaged out in the structure that is given."]}, "run_times": {"this_property": ["r²SCAN single point, 82 runs (spin-polarised): from 32 s (44 atoms, 108 k-points) to 10 min (88 atoms, 54 k-points) on 16 vCPUs, summing to 2.8 h.", "phonopy, phonon spectrum and thermal properties from given force constants (22 atoms): 3 s on 4 vCPUs (AMD EPYC).", "phonopy, phonon spectrum and thermal properties from given force constants (22 atoms): 10 s on 1 vCPU (Intel Xeon).", "phonopy, phonon density of states from given force constants (22 atoms): 4 s on 1 vCPU (Intel Xeon).", "phonopy, phonon dispersion from given force constants (22 atoms): 1 s on 1 vCPU (Intel Xeon).", "Together these used 45 vCPU-hours."]}}